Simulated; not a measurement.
{"formula": "Ca5InAl2", "space_group": "I4/mcm", "property": "orbital make-up of the electronic states", "method": {"name": "r²SCAN, with Löwdin's projections of the states", "program": "our DFT code", "known_error": "In our tests on 61 crystals, our DFT code and VASP agreed within 0.05 eV on a centre and 1 point on a share nine times in ten, but another choice of orbitals often changes a share by 10 to 60% of itself, and typically moves a centre by 0.1 eV, or by 0.3 for an early metal's d and 0.7 for a metal's p."}, "notes": ["Our DFT code projects the states on free atoms' orbitals, made orthogonal by Löwdin's method, and our own script averages over energy, so counts and shares are approximate.", "A shell's centre is the mean energy of the middle 80% of its filled states, over all its element's atoms, and its marks are the means around their 10% and 90% points. Its count includes its share of the bonds, so a formally empty shell has one too.", "Energies are from the Fermi level, and states are counted down to −17 eV. A shell may have gaps between its marks, so its centre is a mean and needn't be a level. Weight in a distant band can pull a mark far out, and the centre too.", "Densities of states are of both spins, and are converged to about 5%, except beside narrow peaks and in dips. Those at the Fermi level are averaged over about 0.1 eV, so beside a steep edge they take in its tail.", "The rest of the states lies in shells that aren't named, such as most elements' outer s, or in no orbital, as between the atoms. Most metals' empty p shells aren't projected on, so their neighbours' counts and shares take in part of that weight.", "The empty d shell of Ca is projected on for the shares, and not for the counts.", "The d shell of Ca is wide enough to take in part of the neighbours' states, so its weight at the Fermi level can be too high.", "These states are calculated without spin–orbit coupling, which would split In 5p."], "caution": "The crystal's structure or ground state is in some doubt; see the notes after the results.", "structure": {"cell": {"a": 8.205, "c": 15.074}, "sites": [["Ca", "4c", 0, 0, 0], ["Ca", "16l", 0.177, 0.677, 0.1427], ["In", "4a", 0, 0, 0.25], ["Al", "8h", 0.3902, 0.8902, 0]], "relaxed_in": "r²SCAN", "starting_structure": "a calculated one from the Alexandria database"}, "values": {"filled_shells": {"In 5s": {"electrons_per_atom": 1.6, "centre_eV": -5.15, "lower_mark_eV": -5.5, "upper_mark_eV": -3.0}, "In 5p": {"electrons_per_atom": 3.6, "centre_eV": -0.96, "lower_mark_eV": -2.3, "upper_mark_eV": -0.3}, "Al 3p": {"electrons_per_atom": 3.2, "centre_eV": -1.31, "lower_mark_eV": -3.5, "upper_mark_eV": -0.2}}, "states_at_the_fermi_level_per_eV_per_atom": 0.56, "mean_states_per_eV_per_atom_in_ranges_from_the_fermi_level": {"−1.5 to 0 eV": 0.72, "−0.3 to 0 eV": 0.79, "0 to 0.3 eV": 0.63, "0 to 1.5 eV": 0.62}, "shares_at_the_fermi_level_percent": {"Ca 3d": 40, "Al 3p": 36, "In 5p": 13, "the rest": 10}, "states_at_the_fermi_level_per_eV_per_atom_of_its_element": {"Ca 3d": 0.36, "In 5s": 0.008, "In 5p": 0.57, "Al 3p": 0.81}}, "ground_state": {"method": "r²SCAN", "program": "our DFT code", "energy_above_hull_meV_per_atom": 25, "magnetic_order": "ferromagnetic", "kind_of_order_is_decided_in_this_method": false}, "notes_on_the_results": {"notes": ["Within 1.5 eV of the Fermi level the density of states, per eV and atom and averaged over about 0.1 eV, is highest (1.17) at −0.35 eV. It stays above half of that from −1.13 to −0.08 eV. Within 1.5 eV of the Fermi level it is lowest (0.41) at the lower end of that range.", "The remaining notes are on the crystal's structure and ground state.", "The magnetic order is undecided, since no order with opposed spins was tried. DFT often gives a metal weak moments that the real one lacks, so this one's may not be real."]}, "run_times": {"this_property": ["Our DFT code, r²SCAN single point with density of states, 8 runs (16 atoms, 9×9×9 k-mesh for the density of states, spin-polarised): from 70 s (5×5×5 k-mesh) to 2.4 min (8×8×8 k-mesh) on 16 vCPUs (AMD EPYC), summing to 14 min.", "Of these, the runs added for the analysis of the shells (methods run: r²SCAN) used 1.9 vCPU-hours.", "Of these, the runs added for the analysis of the Fermi level (methods run: r²SCAN) used 1.9 vCPU-hours.", "A calculation may also rest on runs that weren't added for it."]}}